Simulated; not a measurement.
{"series": "Exchange of X in CuX2 with H2, in the gas", "what_changes": "the ligand X", "about": "These values are gathered from the members' own records, and the series may have further members that aren't given here. A pair of members is compared in the methods that have both. The methods disagree on it if two put it in opposite orders, each by more than any stated margin, and it's otherwise too close to tell if one is within that margin. Signs are counted likewise. A percentage is null where the mean size is within the margin. Agreement between methods doesn't show that they're right.", "quantities": [{"quantity": "the reaction's enthalpy at 298 K, in kJ/mol", "methods_and_checks": ["Single points, in Gaussian bases, on PBE0-D3(BJ) structures, with shared vibrational and spin–orbit terms. CCSD(T) is in a triple-zeta basis, with MP2's correction to quadruple zeta. A member may never have been made. The check that follows covers only the members that are marked as within it. On 30 measured exchange enthalpies (nearly all the mean, per ligand, of replacing all of a centre's halides, methyls or hydrides with HF or water), ωB97M-V is off by a mean of 5 kJ/mol (11%), and passes the marks that were set beforehand."], "members": [{"member": "Cu(acac)2 (X = acac, acetylacetonato)", "ωB97M-V": 136.2, "PBE0-D3(BJ)": 129.8, "r²SCAN-D4": 143.1, "ωB97M(2)": 138.0}, {"member": "Cu(hfac)2 (X = hfac, hexafluoroacetylacetonato)", "ωB97M-V": 148.7, "PBE0-D3(BJ)": 145.6, "r²SCAN-D4": 161.3, "ωB97M(2)": 150.1}, {"member": "Cu(thd)2 (X = thd, 2,2,6,6-tetramethyl-3,5-heptanedionato)", "ωB97M-V": 140.2, "PBE0-D3(BJ)": 133.6, "r²SCAN-D4": 146.3, "ωB97M(2)": 142.5}, {"member": "Cu(dmap)2 (X = dmap, 1-dimethylamino-2-propoxo)", "ωB97M-V": 122.8, "PBE0-D3(BJ)": 115.6, "r²SCAN-D4": 130.9, "ωB97M(2)": 130.3}], "agreement": {"margin": 4.0, "all methods": {"on_each_member's_sign": {"agree": 4, "disagree": 0}, "on_each_pair's_order": {"agree": 5, "disagree": 0, "too_close_to_tell": 1}}, "PBE0-D3(BJ) against ωB97M-V": {"on_each_member's_sign": {"agree": 4, "disagree": 0}, "on_each_pair's_order": {"agree": 5, "disagree": 0, "too_close_to_tell": 1}, "mean_difference": -5.82, "mean_absolute_difference_as_percent_of_the_mean_size": 4.3, "mean_absolute_difference_in_changes_between_members_as_percent_of_their_mean_size": 15.3}, "r²SCAN-D4 against ωB97M-V": {"on_each_member's_sign": {"agree": 4, "disagree": 0}, "on_each_pair's_order": {"agree": 5, "disagree": 0, "too_close_to_tell": 1}, "mean_difference": 8.43, "mean_absolute_difference_as_percent_of_the_mean_size": 6.2, "mean_absolute_difference_in_changes_between_members_as_percent_of_their_mean_size": 25.3}, "ωB97M(2) against ωB97M-V": {"on_each_member's_sign": {"agree": 4, "disagree": 0}, "on_each_pair's_order": {"agree": 5, "disagree": 0, "too_close_to_tell": 1}, "mean_difference": 3.25, "mean_absolute_difference_as_percent_of_the_mean_size": 2.4, "mean_absolute_difference_in_changes_between_members_as_percent_of_their_mean_size": 23.0}}}, {"quantity": "the saddle point's enthalpy over the separate reactants at 298 K, in kJ/mol", "methods_and_checks": ["Single points, in Gaussian bases, on PBE0-D3(BJ) structures, with shared vibrational and spin–orbit terms. CCSD(T) is in a triple-zeta basis, with MP2's correction to quadruple zeta. A member may never have been made. The check that follows covers only the members that are marked as within it. A check on 9 measured activation energies (of β-hydride elimination from alkyls of B, Al and Ga, and of the decay of SiH4, Si2H6 and GeH4) missed its marks, as only 5 gave a saddle in PBE0. With ωB97M-V added for such saddles, 9 of the same cases give one, and ωB97M-V is off by a mean of 10 kJ/mol (6.3%), and most on Si2H6, whose saddle lies under its products. Its changes between like molecules are 83% off, and too few are clear for a verdict. Any complex of the two reactants isn't calculated here. Where a Lewis acid meets a base such as NH3 or H2O, the barrier from their complex can be higher by 100 kJ/mol or more."], "members": [{"member": "Cu(acac)2 (X = acac, acetylacetonato)", "note": "In enthalpy the saddle lies below the separate products, so parting those takes more than this barrier. Oxidative addition followed by reductive elimination, a common path on a centre with d electrons to spare, wasn't searched.", "ωB97M-V": 132.7, "PBE0-D3(BJ)": 115.3, "r²SCAN-D4": 116.7, "ωB97M(2)": 132.5}, {"member": "Cu(hfac)2 (X = hfac, hexafluoroacetylacetonato)", "note": "In enthalpy the saddle lies below the separate products, so parting those takes more than this barrier. Oxidative addition followed by reductive elimination, a common path on a centre with d electrons to spare, wasn't searched.", "ωB97M-V": 131.9, "PBE0-D3(BJ)": 114.1, "r²SCAN-D4": 115.5, "ωB97M(2)": 131.7}, {"member": "Cu(thd)2 (X = thd, 2,2,6,6-tetramethyl-3,5-heptanedionato)", "note": "In enthalpy the saddle lies below the separate products, so parting those takes more than this barrier. Oxidative addition followed by reductive elimination, a common path on a centre with d electrons to spare, wasn't searched.", "ωB97M-V": 131.4, "PBE0-D3(BJ)": 115.3, "r²SCAN-D4": 116.6, "ωB97M(2)": 132.0}, {"member": "Cu(dmap)2 (X = dmap, 1-dimethylamino-2-propoxo)", "note": "In enthalpy the saddle lies below the separate products, so parting those takes more than this barrier. Oxidative addition followed by reductive elimination, a common path on a centre with d electrons to spare, wasn't searched.", "ωB97M-V": 106.7, "PBE0-D3(BJ)": 94.7, "r²SCAN-D4": 96.8, "ωB97M(2)": 111.4}], "agreement": {"margin": 4.0, "all methods": {"on_each_member's_sign": {"agree": 4, "disagree": 0}, "on_each_pair's_order": {"agree": 3, "disagree": 0, "too_close_to_tell": 3}}, "PBE0-D3(BJ) against ωB97M-V": {"on_each_member's_sign": {"agree": 4, "disagree": 0}, "on_each_pair's_order": {"agree": 3, "disagree": 0, "too_close_to_tell": 3}, "mean_difference": -15.8, "mean_absolute_difference_as_percent_of_the_mean_size": 12.6, "mean_absolute_difference_in_changes_between_members_as_percent_of_their_mean_size": 23.8}, "r²SCAN-D4 against ωB97M-V": {"on_each_member's_sign": {"agree": 4, "disagree": 0}, "on_each_pair's_order": {"agree": 3, "disagree": 0, "too_close_to_tell": 3}, "mean_difference": -14.3, "mean_absolute_difference_as_percent_of_the_mean_size": 11.4, "mean_absolute_difference_in_changes_between_members_as_percent_of_their_mean_size": 26.4}, "ωB97M(2) against ωB97M-V": {"on_each_member's_sign": {"agree": 4, "disagree": 0}, "on_each_pair's_order": {"agree": 3, "disagree": 0, "too_close_to_tell": 3}, "mean_difference": 1.22, "mean_absolute_difference_as_percent_of_the_mean_size": 1.1, "mean_absolute_difference_in_changes_between_members_as_percent_of_their_mean_size": 19.7}}}]}